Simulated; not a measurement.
{"formula": "C10H16O5", "space_group": "P1", "property": "relaxed structure and formation energy", "method": {"name": "r²SCAN+rVV10", "program": "dft", "known_error": "On molecular and organic crystals with hydrogen in our tests, none with a Hubbard U, it put 14 formation energies 0.1 eV per atom below their measured enthalpies, and made volumes 5% too small, on average. Its competing phases and elements may have used any of our builds. Put on one zero, their energies agreed within 0.13 meV per atom in nine of ten, but about one magnetic run in fifty ended in another state."}, "notes": ["The hull is built from a list of measured and predicted phases of these elements, in the same method. Most of those were relaxed by a learned potential and then loosely by DFT, which in a few left the potential's cell as it was.", "The formation energy leaves out zero-point energy, which matters with so much hydrogen.", "The cohesive energy is relative to free atoms, and not to free molecules.", "An organic compound can lie far above the hull and still keep, since its bonds change only over high barriers.", "The groups are judged by their atoms' distances, and leave out bonds to metals.", "A label such as C1 counts that element's sites, in the structure's order.", "The formation energy is relative to graphite, H₂ molecules and O₂ molecules.", "Our list of phases has no other structure of this formula, so none was compared.", "In a crystal of molecules, the gap in r²SCAN+rVV10 was typically 35 to 45% narrower than by G₀W₀ in our tests."], "structure": {"cell": {"a": 5.884, "b": 6.654, "c": 7.183, "alpha": 73.98, "beta": 73.5, "gamma": 70.57}, "sites": [["C", "1a", 0, 0, 0], ["C", "1a", 0.0224, 0.9419, 0.8034], ["C", "1a", 0.1078, 0.5366, 0.6857], ["C", "1a", 0.2888, 0.6726, 0.6155], ["C", "1a", 0.4064, 0.3347, 0.1703], ["C", "1a", 0.658, 0.1897, 0.1978], ["C", "1a", 0.7506, 0.2386, 0.3525], ["C", "1a", 0.8146, 0.8332, 0.8539], ["C", "1a", 0.844, 0.6812, 0.7217], ["C", "1a", 0.876, 0.8338, 0.1548], ["H", "1a", -0.0035, 0.0873, 0.6856], ["H", "1a", 0.1367, 0.441, 0.5752], ["H", "1a", 0.1443, 0.4235, 0.8231], ["H", "1a", 0.1778, 0.9943, 0.0242], ["H", "1a", 0.2705, 0.3129, 0.3082], ["H", "1a", 0.353, 0.2938, 0.055], ["H", "1a", 0.3939, 0.8649, 0.3696], ["H", "1a", 0.4092, 0.5045, 0.1279], ["H", "1a", 0.4797, 0.571, 0.6043], ["H", "1a", 0.6227, 0.2178, 0.4957], ["H", "1a", 0.6372, 0.9592, 0.8567], ["H", "1a", 0.7149, 0.5832, 0.7919], ["H", "1a", 0.7633, 0.4056, 0.3083], ["H", "1a", 0.7936, 0.7796, 0.5826], ["H", "1a", 0.9312, 0.1261, 0.3672], ["H", "1a", 0.9812, 0.7256, 0.2643], ["O", "1a", 0.2607, 0.796, 0.7589], ["O", "1a", 0.2522, 0.8065, 0.432], ["O", "1a", 0.6518, 0.9662, 0.2516], ["O", "1a", 0.8247, 0.205, 0.0109], ["O", "1a", 0.8257, 0.7094, 0.0526]], "relaxed_in": "r²SCAN+rVV10", "before_relaxation": {"source": "a measured one from the Crystallography Open Database", "space_group": "P1", "cell": {"a": 6.045, "b": 6.952, "c": 7.28, "alpha": 72.91, "beta": 71.64, "gamma": 69.73}, "sites": [["C", "1a", 0, 0, 0], ["C", "1a", 0.0246, 0.941, 0.8089], ["C", "1a", 0.115, 0.5448, 0.7036], ["C", "1a", 0.2941, 0.6744, 0.6283], ["C", "1a", 0.4116, 0.3162, 0.1846], ["C", "1a", 0.6626, 0.1827, 0.2026], ["C", "1a", 0.7555, 0.2389, 0.3447], ["C", "1a", 0.8219, 0.8355, 0.8661], ["C", "1a", 0.8561, 0.6845, 0.7398], ["C", "1a", 0.8817, 0.8407, 0.1619], ["H", "1a", 0.0016, 0.0667, 0.6987], ["H", "1a", 0.1395, 0.4622, 0.6053], ["H", "1a", 0.1442, 0.4456, 0.8284], ["H", "1a", 0.1586, 0.9974, 0.0176], ["H", "1a", 0.2986, 0.3026, 0.315], ["H", "1a", 0.36, 0.27, 0.0939], ["H", "1a", 0.3799, 0.8538, 0.389], ["H", "1a", 0.4125, 0.4631, 0.1331], ["H", "1a", 0.4625, 0.5775, 0.6112], ["H", "1a", 0.6451, 0.224, 0.4762], ["H", "1a", 0.662, 0.9444, 0.8662], ["H", "1a", 0.7432, 0.5967, 0.807], ["H", "1a", 0.7637, 0.3842, 0.2976], ["H", "1a", 0.8169, 0.7644, 0.6115], ["H", "1a", 0.9178, 0.1451, 0.3521], ["H", "1a", 0.9905, 0.7511, 0.2521], ["O", "1a", 0.2607, 0.798, 0.7666], ["O", "1a", 0.2635, 0.8009, 0.4433], ["O", "1a", 0.664, 0.966, 0.2649], ["O", "1a", 0.8222, 0.1967, 0.0107], ["O", "1a", 0.83, 0.72, 0.0662]]}}, "values": {"formation_energy_eV_per_atom": -0.393, "energy_above_hull_meV_per_atom": 186, "cohesive_energy_eV_per_atom": 4.54, "band_gap_eV": 5.84, "gap_is_direct": false, "least_direct_gap_eV": 5.99, "density_g_per_cm3": 1.44, "volume_Å3_per_atom": 8.04, "magnetic_order": "none", "covalent_groups_of_non_metals_per_formula_unit": {"C10H16O5": 1}, "dimensions_of_bonding": 0, "is_polar": true, "nearest_neighbours_Å": {"H–O": 0.98, "C–H": 1.09, "C–O": 1.39}, "neighbours": {"C1, C2 and C8": "1 H at 1.09 to 1.10 Å, 1 O at 1.42 to 1.45 Å and 2 C at 1.51 to 1.55 Å", "C3 and C9": "2 H at 1.09 Å (108° apart) and 2 C at 1.51 to 1.52 Å (C–C–C 110 to 111°)", "C4 and C10": "1 H at 1.09 Å, 2 O at 1.39 to 1.43 Å and 1 C at 1.51 to 1.55 Å", "C5 and C7": "3 H at 1.09 Å and 1 C at 1.51 to 1.52 Å", "C6": "2 O at 1.42 and 1.44 Å and 2 C at 1.51 and 1.52 Å", "H1, H2, H3, H4, H5, H6, H8, H9, H10, H11, H12, H13, H14, H15 and H16": "1 C at 1.09 to 1.10 Å", "H7": "1 O at 0.98 Å, facing 1 O at 1.76 Å (O–H···O 178°)", "O1, O3, O4 and O5": "2 C at 1.39 to 1.45 Å (108 to 115° apart)", "O2": "1 H at 0.98 Å and 1 C at 1.40 Å"}, "lowest_mixture_of_other_formulas": [{"formula": "H2O", "space_group": "R-3", "share_of_atoms": 0.484, "formation_energy_eV_per_atom": -1.067, "structure_is_from": "the Materials Project"}, {"formula": "C", "share_of_atoms": 0.274}, {"formula": "CH4", "space_group": "I-43m", "share_of_atoms": 0.242, "formation_energy_eV_per_atom": -0.258, "structure_is_from": "the Materials Project"}], "energy_above_that_mixture_meV_per_atom": 186}, "measured": ["Measured at 200 K: a = 6.045 Å, b = 6.952 Å, c = 7.280 Å, α = 72.91°, β = 71.64° and γ = 69.73° (Journal of Organic Chemistry, 2013; COD 4028709). The relaxed volume is 6.5% smaller. In the measured cell, the relaxed fractional coordinates put every atom but H within 0.13 Å of its measured place, and every H within 0.30 Å. A measured place of H is often rough, above all where it was found with X-rays, which hardly see H and put it too near the atom that it is bonded to.", "Measured: volume 8.60 Å³/atom (200 K, diffraction)."], "notes_on_the_results": {"notes": ["DFT reaches this structure both by itself and after a learned potential has taken the relaxation's first steps. No distortion of lower symmetry was looked for, except any that an order of spins or orbitals brings, so the crystal may be unstable against one.", "Its volume ends 7% smaller than in the measured structure from which it began. The calculation leaves out thermal and zero-point expansion.", "The strongest bonds, judged by their lengths, form separate C₁₀H₁₆O₅ groups, and the shortest contact between those is H–O at 1.76 Å. Between atoms other than H it is O–O at 2.74 Å.", "No moments survive from a start with parallel spins.", "The band gap is indirect, from the zone-boundary point k = (0, 0.5, 0.5) to Γ. The least direct gap lies at Γ. Here k is in the reciprocal axes of the conventional cell."]}, "run_times": {"relaxation_and_ground_state": ["The learned potential PET-MAD, first guess at the structure, which DFT may not use (31 atoms): 22 s on 4 vCPUs (Intel Xeon).", "r²SCAN+rVV10 single point, 2 runs (31 atoms, 36 k-points, spin-polarised): 6 to 8 s each on 16 vCPUs (AMD EPYC).", "r²SCAN+rVV10 relaxation, 5 runs (31 atoms): from 7 s (48 k-points, 2 steps) to 18 s (175 k-points, 2 steps) on 16 vCPUs, summing to 56 s.", "r²SCAN+rVV10 single point with band energies, 2 runs (31 atoms, 48 k-points): 7 s (bands at 15 k-points) and 13 s (bands at 155 k-points) on 16 vCPUs.", "Together these used 25 vCPU-minutes."]}}